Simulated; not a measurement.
{"formula": "CaFeF5", "space_group": "C2/c", "property": "refractive index and optical absorption", "method": {"name": "r²SCAN+U by independent particles, moved to HSE06's gap, without excitons, local fields, phonons or spin–orbit coupling", "program": "dft", "known_error": "We have no test on magnets, and in our tests on 54 other crystals with direct gaps over 1.2 eV, it missed the refractive index measured below the gap by 3% on average."}, "notes": ["In a magnet one shift for all transitions is crude, and those within an ion's own shell, which colour many such crystals, are missing.", "The onsets share the error of HSE06's gap. In our tests on 44 magnetic insulators of 3d metals, HSE06 missed the measured gap, mostly an edge of absorption, by 0.7 eV on average, and was usually too wide.", "The remaining notes are on the crystal's structure and ground state.", "In our tests on five chlorides and bromides, the gap in r²SCAN with a U was up to 1.5 eV too narrow. We have tested no fluoride, whose gap may be several eV too narrow.", "r²SCAN+U can choose the wrong magnetic order, or give one to a crystal that really has none."], "caution": "Some of these results are doubtful; see the notes after them.", "values": {"refractive_index_at_long_wavelengths": 1.47, "electronic_permittivity": 2.17, "refractive_index_at_589_nm": 1.49, "refractive_index_at_589_nm_by_polarisation": {"along c": 1.47, "along b": 1.48, "perpendicular to the bc plane": 1.51}, "birefringence_at_long_wavelengths": 0.038, "birefringence_at_589_nm": 0.042, "abbe_number": 47, "onset_of_direct_absorption_at_1_per_μm_eV": 5.75, "onset_above_band_gap_eV": 0.77, "onset_of_direct_absorption_at_10_per_μm_eV": 6.18, "direct_absorption_at_589_nm_per_μm": 0, "efficiency_of_an_ideal_solar_cell_0.5_μm_thick_by_direct_absorption_percent": 0.0}, "structure": {"cell": {"a": 9.028, "b": 6.488, "c": 7.647, "beta": 115.16}, "sites": [["Ca", "4e", 0, 0.4553, 0.25], ["Fe", "4a", 0, 0, 0], ["F", "4e", 0, 0.0783, 0.25], ["F", "8f", 0.0125, 0.2965, 0.9706], ["F", "8f", 0.2303, 0.022, 0.6191]], "relaxed_in": "r²SCAN+U (U = 2.5 eV on Fe)", "starting_structure": "a calculated one from the Open Quantum Materials Database"}, "ground_state": {"method": "r²SCAN+U", "program": "dft", "energy_above_hull_meV_per_atom": 17, "magnetic_order": "antiferromagnetic"}, "notes_on_the_results": {"notes": ["Every transition is moved up by 1.33 eV, which makes the least direct gap 4.98 eV, as in HSE06. That is also its band gap.", "The transition across r²SCAN+U's least direct gap is weak: its Kane energy 2|p|²/m is 0.01 eV, as a mean over polarisations. That is summed over the 2 transitions within about 0.03 eV of the lowest. The first transition at that point whose mean Kane energy is 1 eV or more lies 1.70 eV higher.", "Direct absorption that is under 1 per μm, but can still matter in a thick piece, begins at the least direct gap of 4.98 eV.", "Some polarisation reaches 1 per μm at 5.01 eV, but from 5.03 to 5.73 eV none does, and only at 5.86 eV do they all. The first polarisation lies at 5° from c and the last nearly perpendicular to the bc plane, 88° apart. In between, the strongest absorption falls back to 0.00 per μm, at 5.64 eV.", "Up to 12 eV, the mean ε₂, smoothed by 0.1 eV, has 6 peaks, of which the lowest in energy and the most prominent are 1.9 at 6.4 eV, 1.5 at 6.8 eV, 1.3 at 8.5 eV and 1.3 at 9.0 eV.", "A weaker band lies below the main absorption, and the onset at 1 per μm may be either's.", "The remaining notes are on the crystal's structure and ground state.", "The crystal's relaxation moved far from the starting structure."]}, "run_times": {"this_property": ["HSE06 single point with band energies (28 atoms, 18 k-points, bands at 10 k-points, spin-polarised): 67 s on 16 vCPUs (AMD EPYC).", "r²SCAN+U single point with independent-particle optics (28 atoms, 105 k-points, 248 bands, k·p interpolation between the k-points, spin-polarised): 3.0 min on 16 vCPUs (AMD EPYC).", "r²SCAN+U single point with independent-particle optics (28 atoms, 105 k-points, 1 k-point for the optics, 89 empty bands, spin-polarised): 1.7 min on 16 vCPUs (AMD EPYC).", "Together these used 94 vCPU-minutes."]}}